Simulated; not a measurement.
{"formula": "AgHgGe2O6", "space_group": "C2/c", "property": "magnetic ground state among collinear orders", "method": {"name": "r²SCAN", "program": "dft", "known_error": "On insulators without a U in our tests, it told rightly whether a magnet has a net moment or is an antiferromagnet in 124 of 135, missed measured ordered moments by 0.4 μB on average, and gave an order to 9 of 22 that really have none. Its competing phases and elements may have used any of our builds. Put on one zero, their energies agreed within 0.13 meV per atom in nine of ten, but about one magnetic run in fifty ended in another state."}, "notes": ["The moments are spins alone, and a site's is that within a sphere whose radius is about 0.4 of its atom's shortest bond.", "A label such as O1 counts that element's sites, in the structure's order.", "The values with spin–orbit coupling rest on a further run, with no atom moved and the spins started along c. All the others leave it out."], "caution": "Some of these results are doubtful; see the notes after them.", "structure": {"cell": {"a": 10.521, "b": 10.2, "c": 5.535, "beta": 110.33}, "sites": [["Ag", "4e", 0, 0.096, 0.25], ["Hg", "4e", 0, 0.7196, 0.25], ["Ge", "8f", 0.202, 0.419, 0.2553], ["O", "8f", 0.1211, 0.0818, 0.6381], ["O", "8f", 0.127, 0.2693, 0.1296], ["O", "8f", 0.1422, 0.462, 0.5064]], "relaxed_in": "r²SCAN", "starting_structure": "a calculated one from the Alexandria database"}, "values": {"magnetic_order": "antiferromagnetic", "kind_of_order_is_decided_in_this_method": true, "net_moment_μB_per_formula_unit": 0.0, "site_moments_μB": {"Ag": [0.44, -0.44], "O1": [0.07, -0.07]}, "with_spin_orbit": {"sizes_of_spin_moments_μB": {"Ag": 0.43}}, "without_it_on_the_same_k_points": {"sizes_of_spin_moments_μB": {"Ag": 0.44}}, "list_of_orders": [{"order": "the ground state's order (spins opposed in all of the Ag–Ag pairs at 3.36 Å and all at 5.96 Å)", "energy_meV_per_magnetic_atom": -6.4}, {"order": "spins opposed in none of the Ag–Ag pairs at 3.36 Å and all at 5.96 Å", "energy_meV_per_magnetic_atom": -4.8}, {"order": "spins opposed in half of the Ag–Ag pairs at 3.36 Å and all at 5.96 Å", "energy_meV_per_magnetic_atom": -4.6}, {"order": "spins opposed in all of the Ag–Ag pairs at 3.36 Å and half at 5.96 Å", "energy_meV_per_magnetic_atom": -3.4}, {"order": "parallel spins", "energy_meV_per_magnetic_atom": 0}]}, "ground_state": {"method": "r²SCAN", "program": "dft", "energy_above_hull_meV_per_atom": 53}, "notes_on_the_results": {"notes": ["By their coarse meshes of k-points, the list's energies can be several meV off.", "Spins are opposed in all of the Ag–Ag pairs at 3.39 Å. The spins form alternating (001) layers, 2.6 Å apart.", "This is the lowest state found from 11 collinear starts. The list's distances and energies, per Ag, are from rougher runs with fewer k-points, on the structure relaxed from parallel spins. With the two compared states relaxed and with the full k-points, this state lies 10.0 meV per Ag below parallel spins. The list leaves out further states, from −2.4 up.", "Without a U, the gap in r²SCAN of a compound with moments on an open d shell can be several times too narrow."]}}